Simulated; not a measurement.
{"formula": "Hg4CdTeSe4", "space_group": "I-4m2", "property": "Seebeck coefficient against doping and temperature", "of": {"carriers": "holes"}, "method": {"name": "Boltzmann equation at a constant relaxation time, on r²SCAN's bands with spin–orbit coupling and without rVV10", "program": "The DFT code and BoltzTraP2 26.3.1", "known_error": "In our tests on six undoped semimetals at 300 K, it had the wrong sign in four, and missed the measured coefficients by 9 to 177 μV/K. In later tests with the DFT code on ScAs and WSi₂, whose bands overlap by over 1 eV, it had the right signs, and missed their small coefficients by up to 7 μV/K. In our tests on 18 doped crystals with gaps under 1 eV in r²SCAN, it missed 76 measured coefficients by 24 μV/K in the median, and nine in ten by under 100. Our checks add no k-points between the lines that a note describes, so a value can occasionally be off by several times what they show, above all where many bands cross near an edge, as in a supercell."}, "notes": ["The undoped values hang on the gap, and the coefficient above all on the assumption that electrons and holes have the same relaxation time.", "Each mass is that of one parabolic band with as many holes and the same conductivity or Seebeck coefficient. Those are of the holes alone, and count the undoped crystal's own among them.", "The values without an axis are for grains of all orientations side by side.", "While one sign of carrier conducts, the coefficient depends on how the relaxation time changes with energy, and not on its length. The second set of values has scattering in proportion to the density of states, which in doped crystals missed measurements by more, nearly always falling short, and sometimes had the wrong sign.", "Doping only moves the Fermi level in the static crystal's bands, which is crude at 10²¹ per cm³. Phonon drag and polarons are left out, and whether the crystal can be so doped or so heated isn't calculated."], "caution": "Some of these results are doubtful; see the notes after them.", "structure": {"cell": {"a": 4.404, "c": 30.912}, "sites": [["Hg", "4e", 0, 0, 0.1942], ["Hg", "4e", 0, 0, 0.4037], ["Cd", "2a", 0, 0, 0], ["Te", "2c", 0, 0.5, 0.25], ["Se", "4f", 0, 0.5, 0.0476], ["Se", "4f", 0, 0.5, 0.6452]], "relaxed_in": "r²SCAN+rVV10", "starting_structure": "a calculated one, made by putting other elements into a structure from the Materials Project or the Crystallography Open Database and relaxing it with the learned potential PET-OMat"}, "values": {"net_doping_per_cm3": [1e+18, 1e+19, 1e+20, 1e+21], "seebeck_coefficient_microvolt_per_K": {"300 K": [-57, 88, 117, 38], "600 K": [-65, -23, 155, 74], "900 K": [-61, -42, 131, 106]}, "seebeck_coefficient_with_scattering_by_density_of_states_microvolt_per_K": {"300 K": [-127, -152, 19, -10], "600 K": [-95, -113, -119, 16], "900 K": [-80, -89, -132, 23]}, "seebeck_coefficient_by_axis_microvolt_per_K": {"a": {"300 K": [-52, 106, 132, 36], "600 K": [-45, 6, 173, 71], "900 K": [-37, -12, 159, 102]}, "c": {"300 K": [-70, 40, 8, 98], "600 K": [-118, -111, 3, 141], "900 K": [-125, -127, -65, 172]}}, "conductivity_over_relaxation_time_1e18_per_ohm_m_s": {"300 K": [0.71, 0.69, 3.1, 26], "600 K": [2.1, 1.8, 3.2, 26], "900 K": [3.7, 3.4, 3.9, 25]}, "conductivity_over_relaxation_time_by_axis_1e18_per_ohm_m_s": {"a": {"300 K": [0.77, 0.74, 4.1, 38], "600 K": [2.3, 2.1, 4.4, 37], "900 K": [4.0, 3.8, 5.1, 36]}, "c": {"300 K": [0.58, 0.57, 1.1, 2.6], "600 K": [1.7, 1.4, 1.0, 3.2], "900 K": [3.0, 2.7, 1.5, 3.9]}}, "undoped_seebeck_coefficient_microvolt_per_K": {"300 K": -72, "600 K": -68, "900 K": -63}, "undoped_seebeck_coefficient_with_scattering_by_density_of_states_microvolt_per_K": {"300 K": -120, "600 K": -93, "900 K": -79}, "undoped_seebeck_coefficient_by_axis_microvolt_per_K": {"a": {"300 K": -67, "600 K": -49, "900 K": -40}, "c": {"300 K": -84, "600 K": -118, "900 K": -124}}, "undoped_conductivity_over_relaxation_time_1e18_per_ohm_m_s": {"300 K": 0.75, "600 K": 2.1, "900 K": 3.7}, "undoped_conductivity_over_relaxation_time_by_axis_1e18_per_ohm_m_s": {"a": {"300 K": 0.82, "600 K": 2.3, "900 K": 4.0}, "c": {"300 K": 0.62, "600 K": 1.8, "900 K": 3.1}}, "undoped_carriers_of_each_sign_per_cm3": {"300 K": 2.8e+18, "600 K": 9.4e+18, "900 K": 1.9e+19}, "fermi_level_below_the_valence_band_top_eV": {"300 K": [-0.03, 0.0, 0.09, 0.35], "600 K": [-0.08, -0.06, 0.06, 0.33], "900 K": [-0.13, -0.11, 0.01, 0.31]}, "conductivity_mass_in_electron_masses": {"300 K": [0.63, 0.68, 0.91, 1.1], "600 K": [0.87, 0.88, 0.95, 1.1], "900 K": [0.97, 0.97, 1.0, 1.1]}, "seebeck_mass_in_electron_masses": {"300 K": [0.69, 0.73, 0.96, 1.3], "600 K": [0.91, 0.92, 0.98, 1.3], "900 K": [1.0, 1.0, 1.1, 1.3]}, "highest_power_factor_over_relaxation_time_1e10_W_per_m_K2_s": {"300 K": 4.3, "600 K": 14, "900 K": 28}, "doping_at_that_power_factor_per_cm3": {"300 K": 1e+20, "600 K": 1e+21, "900 K": 1e+21}, "seebeck_coefficient_at_that_power_factor_microvolt_per_K": {"300 K": 103, "600 K": 74, "900 K": 106}, "with_a_coefficient_of_at_least_100_microvolt_per_K": {"highest_power_factor_over_relaxation_time_1e10_W_per_m_K2_s": {"600 K": 12}, "doping_at_that_power_factor_per_cm3": {"600 K": 4e+20}, "seebeck_coefficient_at_that_power_factor_microvolt_per_K": {"600 K": 102}}, "gap_of_these_bands_eV": 0.0}, "ground_state": {"method": "r²SCAN+rVV10", "program": "dft", "energy_above_hull_meV_per_atom": 23, "magnetic_order": "none"}, "notes_on_the_results": {"notes": ["The undoped crystal's own electrons and holes change the coefficient by 10 μV/K or more up to 10¹⁹ per cm³ at 300 K, up to 10²⁰ at 600 K and up to 10²⁰ at 900 K, and the second set's often at heavier doping and lower temperature too. Those values, of which some even have their sign reversed, hang on the gap, and on giving electrons and holes the same relaxation time. r²SCAN can close a real gap.", "The bands have next to no gap or overlap, against a gap or overlap of under 0.05 eV without spin–orbit coupling. A narrow gap or an overlap can change much with the method, and these results with it.", "The sums count the calculated bands' states within 1.2 eV of the band edges, with BoltzTraP2's limit on the Fermi function's argument (fd._FD_XMAX) set to 60. For the second set, our script finds the mean squared velocity at each energy in bins of 0.005 meV, on up to eight randomly shifted k-meshes.", "BoltzTraP2 interpolated the bands from 475 k-points that symmetry leaves distinct, and misses further points near the edges by about 1 meV. The crystal's lattice planes lie up to 15.5 Å apart, so each k-point near a band edge was put on a line of 16 across the zone, at right angles to those planes. As a check, the sums were repeated with lines of half as many, and with a Fourier series that is smoother from one line to the next, and on a coarser mesh of the interpolated bands, each time with other random shifts. That changes the given tables of Seebeck coefficients and conductivities by 1% or less, with a coefficient's size taken as at least 86 μV/K and at most 500.", "If the real crystal has a gap, even HSE06 may leave it too narrow or closed, since the structure was relaxed without one, which can move the bonds that set it.", "The highest power factor is sought among the dopings of 10¹⁷ to 10²¹ per cm³ that give the coefficient the carriers' own sign, and leave the Fermi level within 0.5 eV of the gap. At 600 and 900 K it is still rising at one of those limits. At 600 K its coefficient is under 100 μV/K in size, so the carriers' own conduction of heat would leave a poor thermoelectric.", "The remaining notes are on the crystal's structure and ground state.", "The ground state's bands, in r²SCAN+rVV10, touch or overlap only slightly, and that functional can close a real gap."]}, "run_times": {"this_property": ["r²SCAN single point, 2 runs (10 atoms): 15 s (49 k-points) and 42 s (288 k-points) on 4 vCPUs (AMD EPYC).", "r²SCAN single point with band energies, 2 runs (10 atoms, 243 k-points): 33 s (bands at 245 k-points) and 35 s (bands at 91 k-points) on 16 vCPUs (AMD EPYC).", "r²SCAN single point with band energies (10 atoms, 243 k-points, bands at 3 k-points): 24 s on 4 vCPUs (AMD EPYC).", "r²SCAN+SOC single point with band energies, 6 runs (10 atoms, 200 k-points): from 46 s (bands at 22 k-points) to 3.4 min (bands at 154 k-points) on 16 vCPUs, summing to 11 min.", "BoltzTraP2, band interpolation and Boltzmann transport, 4 runs (10 atoms, 16 bands): from 15 s to 42 s (both of those: 475 irreducible k-points) on 4 vCPUs (AMD EPYC), summing to 99 s.", "Together these used 3.3 vCPU-hours."]}}